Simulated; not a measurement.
{"step": "Al(iPr-amd)(CH3)* → Al(iPr-amd)* + CH3*", "abbreviations": {"iPr-amd": "N,N'-diisopropylacetamidinate, C8H17N2"}, "face": "NiAl(100)", "about": "Part of a network of reactions for the thermal atomic layer deposition of NiAl on itself. The slab was cut from the crystal at rev-vdW-DF2's lattice (a = 2.881 Å), and is 8.6 Å thick, with its lowest 57% of atoms held and Al outermost. In rev-vdW-DF2 its surface energy is 26% above that of the lowest face that was tried, (110), at chemical potentials midway between those of the film's equilibria with its two neighbouring solids. In rev-vdW-DF2's tests of this slab with Cl, CO and an adatom, a finer k-mesh than the energies' moved an energy of adsorption by up to 0.02 eV (1.4%), a wider cell (where the site was the same) by 0.007 eV (0.4%), and more held layers by 0.03 eV (1.9%), where the percentages are of those energies' mean size.", "method": "Plane-wave PAW DFT in our DFT code. rev-vdW-DF2 made the structures and vibrations, from starts that learned potentials proposed, and r²SCAN+rVV10, optB88-vdW and RPBE are single points on those structures. optB88-vdW is close kin to rev-vdW-DF2, so their agreement shows little, and RPBE has no dispersion, so it binds large fragments too weakly. A star marks what is adsorbed. Each fragment is alone in its cell on a clean face, where a film that grows is crowded and rough. Energies are electronic, with no zero-point energy unless they say so. The slab is Al72Ni54, with its lowest 72 atoms held, in a cell of 1.49 nm² by 27.5 Å, with a dipole correction. Its k-mesh is 2×2 shifted for structures and 3×3 shifted for energies, which are extrapolated from a Gaussian smearing of 0.2 eV. Each energy had a search for lower electronic states. rev-vdW-DF2's also tested for a magnet, and the other methods have spin only where it found one. Wavenumbers are with the slab held still, so by the reduced mass the stretch of a bond to one of its atoms is too low, by up to about half where that atom is much the lighter. Reactants and products are each at their lowest found, and apart, from runs that aren't among those timed here. Atoms count as bonded within 1.22 times the sum of their covalent radii plus 0.1 Å, and hollows of different stacking aren't told apart.", "search": "The learned potential PET-MAD began 18 scans and 40 guesses with the bonds half made, and refined the lowest, which it also tried at 24 other places. Another learned potential climbed from 32 copies of the lowest tops. DFT tried 2 of the lowest paths, and a lower one may exist. Moves between sites and conformers are taken to be faster than the step. One calculator jumped between all these structures, which is the likely cause of any warning on its trajectory's energy.", "known_errors": ["Against 15 barriers of small molecules on Ru, Rh, Ir and NiAl, derived from measurements (three are those of functionals that match molecular beams, one of them RPBE), the mean absolute error was 0.41 eV (46% of the mean size) in rev-vdW-DF2, 0.50 (55%) in r²SCAN+rVV10, 0.35 (39%) in optB88-vdW and 0.16 (18%) in RPBE. On average rev-vdW-DF2 put the 7 from the gas 0.56 eV (77%) too low, the 5 splittings on the surface 0.29 eV (31%) too low and the 3 recombinations 0.28 eV (22%) too high. In rev-vdW-DF2, 29 differences between them of over 0.2 eV (0.87 on average) were 58% off, and 86% had the right sign. So rev-vdW-DF2 missed our pass mark (0.2 eV and 25%, with differences under 50% off and 85% right in sign). RPBE met it. Trends between faces are barely tested. No measured case had a halogen, a precursor or a large ligand, or was on Mo or a silicide.", "In all 26 whole reactions that were checked against tabulated enthalpies (of metal halides, carbonyls and RuO₄), all four methods put the way from the gaseous precursor to the film too far uphill, by a mean 1.6 to 1.9 eV a molecule (47% to 57% of the mean size). Their spread doesn't show this error, and how it's shared among the steps is unknown.", "A random 162 steps were searched again on PET-MAD alone, about three times as hard and from another seed. In rev-vdW-DF2 its top was over 0.1 eV lower (about 14% of a typical barrier) in 24, and that much higher in 11. Only 10 of the lower ones were converged saddles that lead to the products, and those were at most 0.5 eV lower.", "As a test of the program alone, VASP made r²SCAN+rVV10 single points on the same structures for 1099 steps of smaller fragments without spin. Its barriers differed from our DFT code's by a mean 0.004 eV (0.6% of their mean size), and by at most 0.03."], "outcome": "The top is a saddle that was converged on DFT's forces, with a negative curvature along its mode. DFT relaxations from its two sides gave the structures before and after it. Those could stop at 0.05 eV/Å, so either may be a shelf and no true minimum.", "top_above_the_reactants_eV": {"rev-vdW-DF2": 1.14, "r²SCAN+rVV10": 1.29, "optB88-vdW": 1.2, "RPBE": 0.2, "range": "1.09 eV, 114% of their mean size (0.15 eV without RPBE)"}, "reaction_energy_eV": {"rev-vdW-DF2": -0.02, "r²SCAN+rVV10": 0.01, "optB88-vdW": 0.04, "RPBE": 0.04, "range": "0.06 eV, of values near zero (0.06 eV without RPBE)", "signs": "too near zero to tell"}, "rates": {"about": "By transition-state theory, at kT/h over the highest in free energy of the top and the two sides, with no tunnelling, diffusion or count of equivalent paths. Where two fragments meet, a constant is per site, and is to be multiplied by both coverages. The adsorbate's atoms vibrate harmonically on a rigid slab, with imaginary modes and those under 50 cm⁻¹ raised to that, which understates the entropy of what is loosely bound.", "°C": [200, 300, 400], "forward": {"rev-vdW-DF2_zero_point_change_to_the_top_eV": 0.0, "rev-vdW-DF2_prefactor_over_the_top_at_300_°C_per_s": "9.5e+14", "log10_rate_constant_per_s": {"rev-vdW-DF2": [2.8, 5.0, 6.5], "r²SCAN+rVV10": [1.2, 3.7, 5.4], "optB88-vdW": [2.2, 4.5, 6.1], "RPBE": [12.8, 13.1, 13.1], "range": [11.6, 9.4, 7.7], "range_without_RPBE": [1.6, 1.3, 1.1]}}, "backward": {"rev-vdW-DF2_zero_point_change_to_the_top_eV": 0.03, "rev-vdW-DF2_prefactor_over_the_top_at_300_°C_per_s": "2.5e+14", "log10_rate_constant_per_s": {"rev-vdW-DF2": [1.7, 3.9, 5.5], "r²SCAN+rVV10": [0.4, 2.9, 4.6], "optB88-vdW": [1.7, 4.0, 5.5], "RPBE": [12.3, 12.5, 12.6], "range": [11.9, 9.6, 8.0], "range_without_RPBE": [1.3, 1.1, 0.9]}}}, "in_rev-vdW-DF2": {"apart": {"Al(iPr-amd)(CH3)*": "Al to 3 Al; C to 1 Al; N to 1 Al (×2)", "Al(iPr-amd)*": "Al to 4 Al; C to 1 Al; N to 1 Al; N to 2 Al", "CH3*": "C to 1 Al"}, "along_the_path": {"before": {"eV_against_the_top_on_the_structures_mesh": -0.02, "parting_Al1–C2_Å": 2.28, "bonded": "Al to 4 Al; C to 1 Al"}, "top": {"eV_against_the_top_on_the_structures_mesh": 0.0, "parting_Al1–C2_Å": 2.64, "bonded": "Al to 3 Al; C to 1 Al"}, "after": {"eV_against_the_top_on_the_structures_mesh": -0.71, "parting_Al1–C2_Å": 4.59, "bonded": "Al to 4 Al; C to 1 Al"}}, "at_the_top": {"bonds_to_the_slab_Å": {"Al1–Al(s)": [2.65, 2.7, 3.08], "C2–Al(s)": [2.06]}, "own_bonds_Å": {"Al1–C10": 2.39, "C6–C10": 1.5, "Al1–N11": 1.98, "C10–N11": 1.34, "N11–C12": 1.46, "C12–C14": 1.53, "C12–C18": 1.53, "Al1–N22": 1.97, "C10–N22": 1.34, "N22–C23": 1.46, "C23–C25": 1.53, "C23–C29": 1.53}, "bader_charge_e": -0.58, "bader_charges_e": {"Al1": 1.15, "C2": -0.77, "C6": 0.01, "C10": 0.98, "N11": -1.34, "C12": 0.39, "C14": 0.01, "C18": 0.02, "N22": -1.35, "C23": 0.39, "C25": 0.02, "C29": 0.02}, "work_function_eV": {"clean": 4.24, "with_it": 3.23}, "largest_move_of_a_slab_atom_Å": 0.23, "wavenumbers_cm-1": "52i 36 39 53 56 68 81 82 98 112 115 123 136 153 169 200 213 226 228 255 259 276 289 374 403 409 421 425 445 472 548 561 569 610 639 806 813 869 892 896 910 921 923 1008 1009 1057 1109 1116 1127 1151 1159 1186 1226 1294 1297 1326 1335 1340 1343 1350 1358 1361 1363 1408 1413 1421 1422 1423 1425 1431 1434 1435 1444 1446 1470 1491 2879 2898 2906 2915 2916 2920 2922 2927 2961 2980 2982 2988 2993 3001 3002 3009 3011 3013 3017 3062", "structure_Å": "Al1 0.00 0.00 2.16; C2 2.59 -0.46 2.25; H3 2.08 0.17 3.00; H4 2.61 -1.50 2.62; H5 3.63 -0.07 2.29; C6 -0.78 -0.14 5.97; H7 -1.73 -0.69 6.06; H8 -0.92 0.86 6.39; H9 -0.03 -0.67 6.57; C10 -0.36 -0.08 4.53; N11 -0.16 -1.16 3.76; C12 -0.44 -2.52 4.21; H13 -0.42 -2.53 5.32; C14 -1.82 -2.98 3.76; H15 -1.88 -2.99 2.66; H16 -2.61 -2.30 4.12; H17 -2.04 -4.00 4.12; C18 0.66 -3.47 3.73; H19 0.71 -3.47 2.63; H20 1.65 -3.16 4.11; H21 0.46 -4.50 4.06; N22 -0.16 1.04 3.82; C23 -0.28 2.40 4.33; H24 -0.13 2.39 5.43; C25 0.83 3.28 3.74; H26 0.77 4.30 4.14; H27 1.83 2.87 3.98; H28 0.74 3.33 2.65; C29 -1.67 2.97 4.03; H30 -1.84 3.00 2.95; H31 -2.46 2.36 4.49; H32 -1.76 4.00 4.42; Al(s) 0.38 1.63 0.05; Al(s) 2.35 -0.39 0.20; Al(s) -1.60 -0.42 0.09"}}, "notes": ["Whatever has over nine atoms other than H is in a wider cell than the rest. Each energy is taken against its own cell's clean slab."], "run_times": ["a search for a fragment's poses with the learned potential PET-MAD (158 atoms): 1,069 s on 16 vCPUs (AMD EPYC).", "a search for a step's saddles with the learned potential PET-MAD (158 atoms): 2,223 s on 16 vCPUs (AMD EPYC).", "rev-vdW-DF2 search for a saddle and its ends in our DFT code, with the learned potential PET-MAD choosing the steps, 2 runs (158 atoms): 1,478 to 1,491 s each on 16 vCPUs (AMD EPYC, Intel Xeon).", "rev-vdW-DF2 relaxation of a slab in our DFT code (126 atoms): 69 s on 16 vCPUs (Intel Xeon).", "rev-vdW-DF2 single point on a slab in our DFT code, with a search for lower electronic states, 3 runs (126 to 158 atoms): 41 to 1,300 s each on 16 vCPUs (AMD EPYC, Intel Xeon).", "r²SCAN+rVV10 single point on a slab in our DFT code, with a search for lower electronic states, 2 runs (126 to 158 atoms): 311 to 618 s each on 16 vCPUs (Intel Xeon).", "optB88-vdW single point on a slab in our DFT code, with a search for lower electronic states, 2 runs (126 to 158 atoms): 142 to 259 s each on 16 vCPUs (Intel Xeon).", "RPBE single point on a slab in our DFT code, with a search for lower electronic states, 2 runs (126 to 158 atoms): 88 to 196 s each on 16 vCPUs (Intel Xeon).", "searches for saddles and their ends with a learned potential, and not DFT (158 atoms): 38 s on one shared H100.", "rev-vdW-DF2 force constants of an adsorbate by finite differences in our DFT code, 6 runs (158 atoms): 808 to 3,052 s each on 16 vCPUs (AMD EPYC, Intel Xeon)."]}